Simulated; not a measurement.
{"molecule": "MoF5(NHMe)", "what": "How pentafluoro(methylamido)molybdenum ionises, takes up an electron and breaks into ions, in the gas", "formula": "CH4F5MoN", "ligands": {"NHMe": "methylamido"}, "about": "Each species is calculated as one molecule in vacuum, in its lowest form found. Molecules are chosen to fill series, and some have never been made.", "series": ["The ions of MoF5X, in the gas", "Ions by the loss of F from MoF5X, in the gas", "Ions by the loss of X from MoF5X, in the gas"], "method": {"program": "PySCF 2.15.1, with density fitting. Our own code converges most of its orbitals, by direct minimisation, moves the atoms, and does some of its sums in a faster order.", "structures": "Relaxed in ωB97X-D3(BJ) and def2-TZVP (def2-SVP on C and H past 12 atoms), with core potentials beyond Kr, and with diffuse s and p functions for an anion. Differences of its forces gave the harmonic vibrations. Hirshfeld's charges and spins rest on spherical, spin-restricted Hartree–Fock atoms in their ground configurations, with fractional fillings.", "search": "A neutral's shapes, conformers and spins were searched with the learned potential OrbMol-v2, and then with DFT. Each ion was relaxed in its likely spins, first in def2-SVP, from the neutral's structure, from forms that the potential proposed and, with up to 8 atoms, from stretched and bent ones. It's the lowest form that any start reached, even if its bonds changed. Other isomers weren't searched for, and may lie lower.", "energies": "Differences of single points on those structures, with all electrons and scalar relativity (X2C), in x2c-TZVPPall with diffuse s, p and d functions (on H, x2c-TZVPall with a diffuse s). Each electronic state is the lowest found in ωB97X-D3(BJ), and the other methods start from it. Open shells are unrestricted, and so is a singlet where that was found to lower it. The main method is ωB97M-V, whose VV10 term is added after convergence, and B2GP-PLYP is a double hybrid. Each species has the spin that is lowest in ωB97M-V, unless all three other functionals put another lower. PBE0, and r²SCAN more so, tend to spread a hole or an extra electron too widely, which makes such ions too stable. An anion counts only if it holds its electron, in ωB97M-V and at its own structure, since the energy of one that doesn't depends on the basis.", "shared_terms": "Every method's value includes the same spin–orbit shift, from two-component X2C with Boettger's screening, in a split-valence basis, with 30% exact and 70% non-collinear Slater exchange, whose spin part is scaled where a transition metal's spin would otherwise change. In tests that scaling itself lowered a state by up to 0.14 eV (2% of an ionisation energy), and which states had it isn't recorded. The shift can also miss much of a degenerate level's lowering, which matters most in small radicals of heavy metals. Adiabatic values and thresholds are for 0 K, with the same unscaled zero-point energies. Vertical ones have none. An affinity is positive where the anion lies below the neutral.", "neutrals_whose_search_was_refined_in_PBE0-D3(BJ)_in_dft": ["MoF5(NHMe)", "MoF5", "NHMe"]}, "checks_against_measurements": ["On 24 measured vertical ionisation energies of transition metals' compounds (d⁰ and d¹⁰ halides and oxides, metallocenes and two carbonyls), ωB97M-V is off by a mean of 0.22 eV (2.3%), which passes the limit of 5% that was set beforehand, as do its trends. It had no case like this one, so this counts as unchecked.", "On 23 measured adiabatic ionisation energies of transition metals' compounds (small oxides, carbonyls, Cp compounds and three monofluorides), ωB97M-V is off by a mean of 0.22 eV (2.9%), which passes the limit of 5% that was set beforehand, as do its trends. It had no case like this one, so this counts as unchecked.", "On 36 measured adiabatic electron affinities of transition metals' compounds (mostly oxides and carbonyls, with only two halides), ωB97M-V is off by a mean of 0.20 eV (9.8%), which passes the limit of 12% that was set beforehand, as do its trends. It had no case like this one, so this counts as unchecked.", "On 14 measured vertical detachment energies (two thirds of them of metal halides' closed-shell anions), ωB97M-V is off by a mean of 0.13 eV (2.7%), but that is too few to judge. It gave no value for 1 more. Its mean signed error is -2.0%, and its largest is 0.22 eV. Its differences between related molecules are 17% off, and 5 of the 5 that are clearly not zero have the right sign. The other methods' mean errors are PBE0-D3(BJ) 11.1% on 14, r²SCAN-D4 15.0% on 14, B2GP-PLYP-D3(BJ) 5.4% on 14, CCSD(T) 1.2% on 14.", "On 16 measured thresholds of dissociative ionisation (of halomethanes, three hydrides and three carbonyls), ωB97M-V is off by a mean of 0.25 eV (2.1%), which passes the limit of 3% that was set beforehand, as do its trends. It had no case like this one, so this counts as unchecked.", "Vertical affinities and the other thresholds have no check of their own."], "check_of_the_search": "120 of these molecules, of up to 25 atoms, were drawn at random and calculated again from other starts, with twice the search. Of 63 main-group ones, 59 kept their ionisation energies and adiabatic affinity within 0.05 eV (about 0.5% of an ionisation energy), and in 1 a value changed by over 0.2 eV or only one search found the ion. Of 57 with a transition metal, 54 kept their ionisation energies and adiabatic affinity within 0.05 eV (about 0.5% of an ionisation energy), and in none a value changed by over 0.2 eV or only one search found the ion.", "check_in_a_second_code": "Psi4 1.11 repeated ωB97M-V's single points for 56 small molecules drawn at random, from its own first guess and with no search for the electronic state. Of 99 adiabatic ionisation energies and affinities, 88 agree within 0.02 eV (about 0.2% of an ionisation energy, or 1% of an affinity), and 9 differ by over 0.1 eV. In 8 of those Psi4's total energies are the higher, as they would be if it stopped in a higher state. The median difference is 0.3 meV. ", "doubts": ["Some of these results are doubtful; see the notes after them."], "ionisation": {"vertical_ionisation_energy": {"eV": {"ωB97M-V": 10.87, "PBE0-D3(BJ)": 10.76, "r²SCAN-D4": 10.53, "B2GP-PLYP-D3(BJ)": 10.96}, "agreement": "They agree on its sign, and span 0.43 eV (4% of ωB97M-V's).", "of_which_eV": {"spin–orbit": 0.0}}, "adiabatic_ionisation_energy": {"eV": {"ωB97M-V": 9.7, "PBE0-D3(BJ)": 9.64, "r²SCAN-D4": 9.52, "B2GP-PLYP-D3(BJ)": 9.84}, "agreement": "They agree on its sign, and span 0.32 eV (3% of ωB97M-V's).", "of_which_eV": {"zero-point": -0.05, "spin–orbit": 0.0}}, "the_ion's_relaxation_from_the_neutral's_structure_in_ωB97M-V_eV": -1.12, "the_orbital_that_is_emptied_in_ωB97M-V": {"percent_on": {"N 2p": 55, "F 2p": 15, "Mo 4d": 14, "H 1s": 9, "C 2p": 5}, "rms_radius_Å": 1.7, "without_that_electron_it_is_a": "doublet"}}, "attachment": {"vertical_electron_affinity": {"eV": {"ωB97M-V": 2.92, "PBE0-D3(BJ)": 2.71, "r²SCAN-D4": 2.26, "B2GP-PLYP-D3(BJ)": 2.56}, "agreement": "They agree on its sign, and span 0.66 eV (23% of ωB97M-V's).", "of_which_eV": {"spin–orbit": 0.02}}, "adiabatic_electron_affinity": {"eV": {"ωB97M-V": 3.61, "PBE0-D3(BJ)": 3.37, "r²SCAN-D4": 3.02, "B2GP-PLYP-D3(BJ)": 3.28}, "agreement": "They agree on its sign, and span 0.59 eV (16% of ωB97M-V's).", "of_which_eV": {"zero-point": 0.06, "spin–orbit": 0.01}}, "anion's_vertical_detachment_energy": {"eV": {"ωB97M-V": 4.04, "PBE0-D3(BJ)": 3.79, "r²SCAN-D4": 3.3, "B2GP-PLYP-D3(BJ)": 3.59}, "agreement": "They agree on its sign, and span 0.74 eV (18% of ωB97M-V's).", "of_which_eV": {"spin–orbit": 0.01}}, "the_ion's_relaxation_from_the_neutral's_structure_in_ωB97M-V_eV": -0.64, "the_extra_electron's_orbital_in_the_relaxed_anion_in_ωB97M-V": {"percent_on": {"Mo 4d": 67, "F 2p": 24, "beyond the free atoms' filled and partly filled shells": 6}, "rms_radius_Å": 1.3, "without_that_electron_it_is_a": "singlet"}}, "breaking": {"a_threshold_is": "The least energy that an electron has to bring, for two parts at rest in their lowest forms. An ion can appear later than that, since no barrier or rate of breaking is calculated, and attachment happens only at the molecule's resonances, which aren't calculated either. A negative threshold means that the step gives out energy. To break a bond into neutrals or an ion pair, an electron usually has to excite the molecule first, which can take several eV more than the energy given. Only the breaks that are listed were calculated, and another, such as one within a ligand or the loss of H2 or HX, may need less.", "breaks": [{"parts": [{"species": "MoF4(NHMe)", "name": "tetrafluoro(methylamido)molybdenum", "spins": {"MoF4(NHMe)": "doublet", "MoF4(NHMe)⁺": "singlet", "MoF4(NHMe)⁻": "triplet"}, "in_ωB97M-V_eV": {"adiabatic ionisation energy": 9.24, "adiabatic electron affinity": 2.5}}, {"species": "F", "name": "fluorine atom", "spins": {"F": "doublet", "F⁺": "triplet", "F⁻": "singlet"}, "in_ωB97M-V_eV": {"adiabatic ionisation energy": 17.43, "adiabatic electron affinity": 3.34}}], "thresholds": [{"bond dissociation energy at 0 K": "MoF5(NHMe) → MoF4(NHMe) + F", "eV": {"ωB97M-V": 3.11, "PBE0-D3(BJ)": 3.18, "r²SCAN-D4": 3.72, "B2GP-PLYP-D3(BJ)": 3.38}, "agreement": "They agree on its sign, and span 0.61 eV (20% of ωB97M-V's).", "of_which_eV": {"zero-point": -0.08, "spin–orbit": -0.01}}, {"dissociative ionisation": "e⁻ + MoF5(NHMe) → MoF4(NHMe)⁺ + F + 2 e⁻", "eV": {"ωB97M-V": 12.35, "PBE0-D3(BJ)": 12.25, "r²SCAN-D4": 12.44, "B2GP-PLYP-D3(BJ)": 12.36}, "agreement": "They agree on its sign, and span 0.19 eV (2% of ωB97M-V's).", "of_which_eV": {"zero-point": -0.08, "spin–orbit": 0.0}, "dissociation_energy_of_MoF5(NHMe)⁺_into_these_in_ωB97M-V_eV": 2.64}, {"dissociative ionisation": "e⁻ + MoF5(NHMe) → MoF4(NHMe) + F⁺ + 2 e⁻", "eV": {"ωB97M-V": 20.54, "PBE0-D3(BJ)": 20.61, "r²SCAN-D4": 21.24, "B2GP-PLYP-D3(BJ)": 20.75}, "agreement": "They agree on its sign, and span 0.70 eV (3% of ωB97M-V's).", "of_which_eV": {"zero-point": -0.08, "spin–orbit": 0.0}, "dissociation_energy_of_MoF5(NHMe)⁺_into_these_in_ωB97M-V_eV": 10.83}, {"dissociative attachment": "e⁻ + MoF5(NHMe) → MoF4(NHMe)⁻ + F", "eV": {"ωB97M-V": 0.61, "PBE0-D3(BJ)": 0.87, "r²SCAN-D4": 1.64, "B2GP-PLYP-D3(BJ)": 1.05}, "agreement": "They agree on its sign, and span 1.03 eV (169% of ωB97M-V's).", "of_which_eV": {"zero-point": -0.14, "spin–orbit": -0.01}, "dissociation_energy_of_MoF5(NHMe)⁻_into_these_in_ωB97M-V_eV": 4.21}, {"dissociative attachment": "e⁻ + MoF5(NHMe) → MoF4(NHMe) + F⁻", "eV": {"ωB97M-V": -0.23, "PBE0-D3(BJ)": -0.04, "r²SCAN-D4": 0.43, "B2GP-PLYP-D3(BJ)": 0.03}, "agreement": "They disagree on its sign, and span 0.66 eV (287% of ωB97M-V's).", "of_which_eV": {"zero-point": -0.08, "spin–orbit": 0.0}, "dissociation_energy_of_MoF5(NHMe)⁻_into_these_in_ωB97M-V_eV": 3.38}, {"ion pair": "e⁻ + MoF5(NHMe) → MoF4(NHMe)⁺ + F⁻ + e⁻", "eV": {"ωB97M-V": 9.01, "PBE0-D3(BJ)": 9.03, "r²SCAN-D4": 9.16, "B2GP-PLYP-D3(BJ)": 9.01}, "agreement": "They agree on its sign, and span 0.15 eV (2% of ωB97M-V's).", "of_which_eV": {"zero-point": -0.08, "spin–orbit": 0.0}}]}, {"parts": [{"species": "MoF5", "name": "molybdenum pentafluoride", "spins": {"MoF5": "doublet", "MoF5⁺": "singlet", "MoF5⁻": "triplet"}, "in_ωB97M-V_eV": {"adiabatic ionisation energy": 10.23, "adiabatic electron affinity": 3.35}}, {"species": "NHMe", "name": "methylaminyl radical", "spins": {"NHMe": "doublet", "NHMe⁺": "singlet", "NHMe⁻": "singlet"}, "in_ωB97M-V_eV": {"adiabatic ionisation energy, to NHMe⁺ (rearranged)": 5.94, "adiabatic electron affinity": 0.39}, "notes": ["NHMe⁺ has 1 stretched or broken C–H bond (2.00 Å) and 1 new N–H contact at a bonding distance (1.02 Å).", "In the search's def2-SVP, the lowest form with the neutral's bonds is a triplet 3.9 eV higher, which may not be a minimum."]}], "thresholds": [{"bond dissociation energy at 0 K": "MoF5(NHMe) → MoF5 + NHMe", "eV": {"ωB97M-V": 1.98, "PBE0-D3(BJ)": 2.1, "r²SCAN-D4": 2.4, "B2GP-PLYP-D3(BJ)": 2.42}, "agreement": "They agree on its sign, and span 0.44 eV (22% of ωB97M-V's).", "of_which_eV": {"zero-point": -0.19, "spin–orbit": -0.01}}, {"dissociative ionisation": "e⁻ + MoF5(NHMe) → MoF5⁺ + NHMe + 2 e⁻", "eV": {"ωB97M-V": 12.21, "PBE0-D3(BJ)": 12.17, "r²SCAN-D4": 12.07, "B2GP-PLYP-D3(BJ)": 12.39}, "agreement": "They agree on its sign, and span 0.32 eV (3% of ωB97M-V's).", "of_which_eV": {"zero-point": -0.14, "spin–orbit": 0.0}, "dissociation_energy_of_MoF5(NHMe)⁺_into_these_in_ωB97M-V_eV": 2.5}, {"dissociative ionisation": "e⁻ + MoF5(NHMe) → MoF5 + NHMe⁺ (rearranged) + 2 e⁻", "eV": {"ωB97M-V": 7.92, "PBE0-D3(BJ)": 8.2, "r²SCAN-D4": 8.59, "B2GP-PLYP-D3(BJ)": 8.38}, "agreement": "They agree on its sign, and span 0.67 eV (8% of ωB97M-V's).", "of_which_eV": {"zero-point": -0.05, "spin–orbit": -0.01}, "dissociation_energy_of_MoF5(NHMe)⁺_into_these_in_ωB97M-V_eV": -1.78}, {"dissociative attachment": "e⁻ + MoF5(NHMe) → MoF5⁻ + NHMe", "eV": {"ωB97M-V": -1.37, "PBE0-D3(BJ)": -1.07, "r²SCAN-D4": -0.49, "B2GP-PLYP-D3(BJ)": -0.83}, "agreement": "They agree on its sign, and span 0.88 eV (64% of ωB97M-V's).", "of_which_eV": {"zero-point": -0.22, "spin–orbit": 0.0}, "dissociation_energy_of_MoF5(NHMe)⁻_into_these_in_ωB97M-V_eV": 2.24}, {"dissociative attachment": "e⁻ + MoF5(NHMe) → MoF5 + NHMe⁻", "eV": {"ωB97M-V": 1.59, "PBE0-D3(BJ)": 1.83, "r²SCAN-D4": 2.14, "B2GP-PLYP-D3(BJ)": 2.06}, "agreement": "They agree on its sign, and span 0.55 eV (35% of ωB97M-V's).", "of_which_eV": {"zero-point": -0.24, "spin–orbit": -0.01}, "dissociation_energy_of_MoF5(NHMe)⁻_into_these_in_ωB97M-V_eV": 5.2}, {"ion pair": "e⁻ + MoF5(NHMe) → MoF5⁻ + NHMe⁺ (rearranged) + e⁻", "eV": {"ωB97M-V": 4.57, "PBE0-D3(BJ)": 5.03, "r²SCAN-D4": 5.71, "B2GP-PLYP-D3(BJ)": 5.13}, "agreement": "They agree on its sign, and span 1.14 eV (25% of ωB97M-V's).", "of_which_eV": {"zero-point": -0.08, "spin–orbit": 0.0}}]}], "notes": ["In ωB97M-V the lowest dissociative ionisation here is e⁻ + MoF5(NHMe) → MoF5 + NHMe⁺ (rearranged) + 2 e⁻, at 7.92 eV. It's the lowest in the other methods too.", "Of the thresholds given, the lowest whose ion keeps its own bonds is e⁻ + MoF5(NHMe) → MoF5⁺ + NHMe + 2 e⁻, at 12.21 eV.", "In ωB97M-V the form found of MoF5(NHMe)⁺ lies 1.78 eV above MoF5 and NHMe⁺ (rearranged), so it's at best metastable, and a loose complex of those would be lower.", "In ωB97M-V the lowest dissociative attachment here is e⁻ + MoF5(NHMe) → MoF5⁻ + NHMe, at -1.37 eV. It's the lowest in the other methods too."]}, "structures": [{"species": "MoF5(NHMe)", "spin": "singlet", "in_ωB97X-D3(BJ)": {"parts": [{"part": "Mo", "count": 1, "Hirshfeld_charge_e": 1.06}, {"part": "F", "count": 2, "distances_Å": {"Mo–F": 1.833}, "Hirshfeld_charge_e": -0.19}, {"part": "F", "count": 3, "distances_Å": {"Mo–F": 1.848}, "Hirshfeld_charge_e": -0.24}, {"part": "NHMe", "count": 1, "distances_Å": {"Mo–N": 1.902}, "Hirshfeld_charge_e": 0.06}], "angles_degrees": {"F–Mo–F": [84, 85, 87, 95, 107, 165, 166], "F–Mo–N": [81, 85, 96, 97, 168]}, "zero_point_energy_eV": 1.834, "atoms_Å": "Mo 0.000 0.000 0.000; F -0.795 1.584 0.468; F -1.567 -0.789 -0.580; F 0.736 -1.677 -0.046; F 0.093 0.669 -1.726; F 1.728 0.641 0.139; C -0.782 0.422 2.974; N -0.247 -0.328 1.857; H -1.601 -0.136 3.437; H -1.151 1.385 2.631; H 0.000 0.580 3.722; H 0.094 -1.243 2.141"}}, {"species": "MoF5(NHMe)⁺", "spin": "doublet", "⟨S²⟩_in_ωB97M-V": 0.76, "starts_relaxed": {"by the learned potential": 21, "by DFT": 2}, "in_ωB97X-D3(BJ)": {"parts": [{"part": "Mo", "count": 1, "Hirshfeld_charge_e": 1.22, "Hirshfeld_spin": 0.01}, {"part": "F", "count": 4, "distances_Å": {"Mo–F": 1.796}, "Hirshfeld_charge_e": -0.13, "Hirshfeld_spin": 0.01}, {"part": "F", "count": 1, "distances_Å": {"Mo–F": 1.776}, "Hirshfeld_charge_e": -0.1, "Hirshfeld_spin": -0.01}, {"part": "NHMe", "count": 1, "distances_Å": {"Mo–N": 2.182}, "Hirshfeld_charge_e": 0.4, "Hirshfeld_spin": 0.95}], "angles_degrees": {"F–Mo–F": [88, 89, 98, 99, 163], "F–Mo–N": [81, 82, 180]}, "zero_point_energy_eV": 1.789, "atoms_Å": "Mo 0.000 0.000 0.000; F -0.570 0.512 1.624; F 0.194 1.604 -0.738; F 0.516 -0.999 -1.402; F 1.649 -0.181 0.689; F -1.708 -0.293 -0.481; C -0.817 -3.131 0.303; N -0.250 -1.971 0.902; H -0.074 -3.945 0.331; H -1.658 -3.478 0.922; H -1.141 -2.943 -0.718; H 0.060 -2.115 1.865"}}, {"species": "MoF5(NHMe)⁻", "spin": "doublet", "⟨S²⟩_in_ωB97M-V": 0.76, "starts_relaxed": {"by the learned potential": 21, "by DFT": 2}, "in_ωB97X-D3(BJ)": {"parts": [{"part": "Mo", "count": 1, "Hirshfeld_charge_e": 0.84, "Hirshfeld_spin": 0.83}, {"part": "F", "count": 2, "distances_Å": {"Mo–F": 1.916}, "Hirshfeld_charge_e": -0.33, "Hirshfeld_spin": 0.06}, {"part": "F", "count": 2, "distances_Å": {"Mo–F": 1.878}, "Hirshfeld_charge_e": -0.3, "Hirshfeld_spin": 0.0}, {"part": "F", "count": 1, "distances_Å": {"Mo–F": 1.952}, "Hirshfeld_charge_e": -0.39, "Hirshfeld_spin": 0.06}, {"part": "NHMe", "count": 1, "distances_Å": {"Mo–N": 1.929}, "Hirshfeld_charge_e": -0.19, "Hirshfeld_spin": 0.0}], "angles_degrees": {"F–Mo–F": [85, 86, 89, 90, 91, 92, 171, 176], "F–Mo–N": [86, 90, 94, 95, 178]}, "zero_point_energy_eV": 1.772, "atoms_Å": "Mo 0.000 0.000 0.000; F -1.243 -0.028 -1.459; F 1.340 -0.012 1.369; F -0.601 -1.682 0.579; F 0.415 1.792 -0.368; F -1.341 0.716 1.224; C 2.648 -1.160 -1.040; N 1.282 -0.735 -1.240; H 2.944 -0.939 -0.014; H 3.338 -0.639 -1.719; H 2.764 -2.240 -1.206; H 0.950 -0.897 -2.184"}}], "notes_on_the_results": {"doubts": ["ωB97M-V lies 0.46 eV outside the other functionals' range for e⁻ + MoF5(NHMe) → MoF5⁻ + NHMe⁺ (rearranged) + e⁻ (and over 0.3 eV for 1 more threshold), so the main value is unsure. In smaller compounds of transition metals where it did so, CCSD(T) usually lay towards the others."]}, "run_times": ["ωB97X-D3(BJ) relaxations of a neutral species, with its vibrations, and its single points in four functionals and with spin–orbit coupling, and its ions at that structure, its Hartree–Fock orbitals and its dipole in small fields, in PySCF, 2 runs (11 to 12 atoms): 1,565 to 2,219 s each on 8 vCPUs (AMD EPYC).", "search over the ions' shapes, conformers and spins, with the learned potential OrbMol-v2, 4 runs (6 to 12 atoms): 24 to 65 s each on 4 vCPUs (AMD EPYC, Intel Xeon).", "ωB97X-D3(BJ) relaxations of a cation, with its vibrations, and its single points in four functionals and with spin–orbit coupling, in PySCF, 2 runs (11 to 12 atoms): 872 to 1,586 s each on 8 vCPUs (AMD EPYC).", "ωB97X-D3(BJ) relaxations of an anion, with its vibrations, and its single points in four functionals and with spin–orbit coupling, in PySCF, 2 runs (11 to 12 atoms): 1,127 to 1,426 s each on 8 vCPUs (AMD EPYC).", "search over shapes, conformers and spins, with the learned potential OrbMol-v2 (11 atoms): 29 s on 4 vCPUs (AMD EPYC).", "ωB97X-D3(BJ) relaxations of a neutral species, with its vibrations, and its single points in four functionals and with spin–orbit coupling, and its ions at that structure, its Hartree–Fock orbitals and its dipole in small fields, in PySCF, 3 runs (1 to 6 atoms): 14 to 925 s each on 4 vCPUs (AMD EPYC).", "ωB97X-D3(BJ) relaxations of a cation, with its vibrations, and its single points in four functionals and with spin–orbit coupling, in PySCF, 3 runs (1 to 6 atoms): 10 to 471 s each on 4 vCPUs (AMD EPYC).", "ωB97X-D3(BJ) relaxations of an anion, with its vibrations, and its single points in four functionals and with spin–orbit coupling, in PySCF, 3 runs (1 to 6 atoms): 13 to 2,392 s each on 4 vCPUs (AMD EPYC)."]}